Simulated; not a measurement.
{"formula": "PdTe2", "space_group": "Pa-3", "property": "Bader charges", "method": {"name": "r²SCAN, with Bader's analysis of the density", "program": "our DFT code", "known_error": "In our tests on over 100 crystals, our DFT code's and VASP's mean charges of an element differed by 0.01 e in the median, and by about 0.3 e at most, in perchlorates, where our DFT code's match a calculation with all the electrons."}, "notes": ["A Bader charge is not an oxidation state: in a salt it's usually smaller, and in an alloy it also counts how the atoms share the space.", "Our own script averages the atoms' charges, and gives any maximum of the density on a bond between two like atoms of a non-metal or metalloid to those atoms.", "Electrons between the atoms, as in an electride, count as an atom's unless the density has a maximum there.", "The values leave out spin–orbit coupling."], "structure": {"cell": {"a": 6.667}, "sites": [["Pd", "4a", 0, 0, 0], ["Te", "8c", 0.373, 0.373, 0.373]], "relaxed_in": "r²SCAN", "starting_structure": "a calculated one from the Alexandria database"}, "values": {"mean_charges_e": {"Pd": -0.14, "Te": 0.07}, "mean_basin_volumes_Å3": {"Pd": 18.7, "Te": 27.7}}, "ground_state": {"method": "r²SCAN", "program": "our DFT code", "energy_above_hull_meV_per_atom": 43, "magnetic_order": "none"}, "notes_on_the_results": {"notes": ["The remaining notes are on the crystal's structure and ground state.", "The crystal lies 43 meV per atom above another structure of this formula, a measured one (COD 2004955) in space group P-3m1."]}, "run_times": {"this_property": ["Our DFT code, r²SCAN single point with Bader charges (12 atoms, 432 k-points): 53 s on 4 vCPUs (Intel Xeon)."]}}